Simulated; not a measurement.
{"material": "amorphous Zr₅₃Ta₄₀Lu₇ oxide", "nominal_atomic_percent": {"Lu": 2.21, "O": 68.4, "Ta": 12.64, "Zr": 16.75}, "how_its_cells_were_made": "The learned potential PET-MAD-S 1.6 cooled 6 melts of about 99 atoms (starting temperature 4200 to 4500 K) at 92 to 98 K/ps, with its pressure corrected to DFT's, to 45% of their starting temperature, and then to 300 K in a few ps. VASP, in r²SCAN+rVV10 without spin, then relaxed each glass's atoms and volume at 0 K. Springs kept the hot anions from pairing. So fast a quench leaves more disorder than a real glass has, and the composition may really crystallise or unmix.", "cell": "Number 4 of 6. One cell's values scatter about the glass's.", "atoms_in_the_cell": {"Lu": 1, "O": 68, "Ta": 13, "Zr": 17}, "structure": {"method": "A learned potential's quench, last relaxed in r²SCAN+rVV10 by our DFT code.", "cubic_cell_side_angstrom": 10.906, "positions_angstrom": {"Lu": [[3.73, 9.32, 2.62]], "O": [[8.12, 7.41, 10.23], [5.19, 4.87, 4.64], [2.09, 0.4, 9.28], [6.16, 2.89, 9.95], [3.96, 9.58, 7.66], [6.05, 1.5, 1.08], [9.7, 0.6, 8.43], [8.21, 4.84, 0.82], [10.81, 1.21, 4.38], [7.28, 6.99, 7.72], [2.13, 4.33, 0.43], [1.56, 5.55, 8.18], [5.15, 8.08, 9.47], [2.98, 4.82, 6.07], [2.58, 10.27, 0.88], [3.66, 1.27, 6.71], [2.36, 7.27, 5.45], [4.35, 3.37, 1.38], [8.6, 3.71, 8.54], [10.12, 6.3, 9.63], [4.69, 7.27, 3.03], [8.58, 0.25, 5.75], [10.61, 10.3, 2.21], [4.61, 0.49, 10.14], [3.41, 9.88, 4.89], [5.47, 4.52, 8.03], [10.81, 5.3, 1.01], [8.28, 0.48, 2.88], [3.05, 3.13, 8.48], [0.87, 4.02, 2.84], [1.6, 8.49, 2.7], [5.47, 7.62, 5.28], [1.22, 10.87, 6.92], [7.49, 10.43, 0.6], [5.94, 9.65, 3.26], [10.67, 8.9, 4.95], [4.77, 9.06, 0.74], [5.64, 5.51, 0.89], [10.9, 7.64, 0.72], [4.2, 6.6, 7.11], [10.81, 1.64, 10.74], [0.57, 3.71, 5.58], [7.34, 7.58, 1.75], [3.48, 5.71, 9.79], [2.85, 5.68, 3.29], [6.73, 3.02, 2.94], [1.88, 1.95, 1.41], [5.68, 0.97, 4.97], [9.32, 8.97, 8.06], [0.88, 8.37, 7.51], [0.06, 3.89, 9.99], [10.45, 10.08, 10.64], [8.19, 8.72, 4.26], [8.37, 1.72, 10.42], [7.53, 6.24, 4.29], [6.87, 10.01, 9.25], [6.29, 9.79, 6.59], [1.71, 8.77, 9.95], [0.29, 6.22, 4.46], [9.09, 4.0, 4.3], [7.08, 3.22, 6.22], [0.46, 2.44, 7.86], [9.81, 6.4, 6.69], [2.32, 6.77, 0.91], [9.98, 2.42, 2.04], [4.23, 0.57, 2.64], [9.65, 6.83, 2.64], [6.81, 1.31, 8.15]], "Ta": [[6.54, 7.87, 3.54], [9.05, 7.13, 8.29], [6.59, 0.82, 10.2], [4.64, 10.74, 6.04], [6.83, 3.26, 8.07], [3.57, 4.98, 8.1], [10.66, 3.05, 4.02], [4.0, 6.27, 4.87], [2.13, 1.57, 7.85], [9.11, 6.44, 0.78], [9.98, 2.45, 9.18], [0.87, 9.3, 1.0], [0.57, 3.22, 0.96]], "Zr": [[6.28, 0.82, 3.07], [1.57, 9.09, 5.83], [9.59, 10.52, 4.2], [8.05, 10.62, 7.51], [9.39, 7.09, 4.67], [6.41, 3.7, 0.95], [7.08, 4.19, 4.5], [1.25, 5.88, 10.23], [0.94, 6.43, 2.52], [9.37, 0.58, 1.02], [3.72, 1.45, 0.99], [5.51, 8.02, 7.48], [3.74, 5.37, 1.37], [6.6, 8.61, 0.03], [1.1, 5.52, 6.19], [3.64, 9.52, 9.9], [0.38, 9.92, 8.67]]}}, "density": {"method": "The volume that VASP's r²SCAN+rVV10 gave after the learned potential's quench.", "known_error": "It was 4% from the measured density (root mean square) in 45 oxide glasses and dense films.", "g_per_cm3": 6.61}, "thermal_conductivity": {"method": "Calculated by the harmonic theory of Allen and Feldman, in r²SCAN+rVV10 without spin, by our plane-wave PAW DFT code. That relaxed the cell's atoms again at its volume, to 0.003 eV/Å, and found its force constants by perturbation theory, at 500 eV and Γ. They were interpolated to 4×4×4 wavevectors, with the long-ranged forces of the Born charges. A mode's diffusivity sums its couplings to the others by the heat flux, and we gave that sum's delta function a Gaussian's standard deviation of 1.1 meV, which is four spacings of the lower half of the modes. The modes have Bose–Einstein statistics, and the structure is frozen at every temperature. Anharmonicity, the long free paths of sound waves, any electrons' heat and a film's interfaces are left out.", "known_error": "It usually reads low, and it failed its check on films. For about 55 bulk oxide glasses at room temperature, it gave a median 0.8 of the measured value, and 0.65 to 1.1 for eight in ten. About a quarter of those were measured as diffusivities, which we multiplied by our own heat capacities. For 19 oxide and nitride films the median was 0.8 too, but that range was 0.5 to 1.6, and it predicted the changes between one laboratory's films no better than assuming none. In–Zn and In–Ga–Zn oxides read 0.45 to 0.75, and no oxide of Hf or Zr could be checked. Other temperatures are nearly unchecked, and the cold values can be much lower still, as Si₃N₄'s was at 100 K.", "at_300_k_w_per_m_k": 0.848, "along_x_y_and_z_at_300_k_w_per_m_k": [0.927, 0.745, 0.872], "by_temperature_w_per_m_k": {"100 K": 0.417, "150 K": 0.578, "200 K": 0.698, "250 K": 0.785, "300 K": 0.848, "400 K": 0.928, "500 K": 0.973, "600 K": 1.0}}, "dielectric_response": {"method": "Perturbation theory in r²SCAN+rVV10 by our DFT code, on a shifted 2×2×2 mesh, with the ions' part from the harmonic modes at Γ. One soft mode can dominate that part in a cell.", "known_error": "These weren't themselves checked against measurements. In 356 oxide cells both constants were a median 2% above those of a method in VASP, whose static constant erred by about 25% against measured oxides. That one was 1.6 to 1.8 times too high for five of nine films with much La or Zr, and only 0.4 to 0.6 of the four highest measured constants, those of Nb₂O₅, SrTa₂O₆, LaLuO₃ and a bismuth borate.", "electronic_dielectric_constant": 4.5, "static_dielectric_constant": 20.0, "mean_born_charges_e": {"Lu": 3.84, "O": -2.54, "Ta": 6.05, "Zr": 5.3}}, "run_times": ["r²SCAN+rVV10 relaxation, perturbation theory with a field and Allen–Feldman sums in our DFT code (99 atoms): 527 s on 16 vCPUs (AMD EPYC)."]}